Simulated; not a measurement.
{"formula": "ScNiC2", "space_group": "P4/nmm", "property": "plasma frequency and Fermi velocity", "method": {"name": "r²SCAN", "program": "The DFT code and BoltzTraP2 26.3.1", "known_error": "In our tests on 28 metals, its plasma frequencies missed the measured ones by 13% in the median and were mostly too high, most of all in the magnets Fe and FeSn, at 1.7 and 2.6 times the measured."}, "notes": ["BoltzTraP2 interpolated the bands from 234 irreducible k-points. The sums over the Fermi surface are at 300 K, without spin–orbit coupling. The plasma frequency is Drude's, unscreened. All electrons are taken to have one mean free path λ, which isn't calculated. Correlations that make electrons heavier are left out.", "The remaining notes are on the crystal's structure and ground state.", "A real form can lie above another if it is made at high pressure or temperature. DFT can also misrank two forms, as r²SCAN puts rutile above anatase, and hcp Co above bcc."], "caution": "The crystal's structure or ground state is in some doubt; see the notes after the results.", "structure": {"origin_choice": 2, "cell": {"a": 3.347, "c": 7.257}, "sites": [["Sc", "2c", 0.25, 0.25, 0.343], ["Ni", "2a", 0.75, 0.25, 0], ["C", "2c", 0.25, 0.25, 0.6467], ["C", "2c", 0.25, 0.25, 0.8355]], "relaxed_in": "r²SCAN", "starting_structure": "a calculated one from the Materials Project"}, "values": {"plasma_frequency_eV": 3.94, "rms_fermi_velocity_1e5_m_per_s": 3.7, "resistivity_times_mean_free_path_1e-16_ohm_m2": 13.3, "lowest_plasma_frequency_eV": 3.92, "highest_plasma_frequency_eV": 3.97, "resistivity_times_mean_free_path_along_best_axis_1e-16_ohm_m2": 12.2, "resistivity_times_mean_free_path_along_worst_axis_1e-16_ohm_m2": 13.9}, "ground_state": {"method": "r²SCAN", "program": "dft", "energy_above_hull_meV_per_atom": 19, "magnetic_order": "none"}, "notes_on_the_results": {"notes": ["The plasma frequency is 3.92 eV in the ab plane and 3.97 along c, with a root mean square of 3.94.", "The resistivity times λ is 13.9 × 10⁻¹⁶ Ω m² in the ab plane and 12.2 along c, with a harmonic mean of 13.3.", "The remaining notes are on the crystal's structure and ground state.", "The crystal lies 19 meV per atom above another structure of this formula, one built by analogy with a form of LuNiC₂, in space group Amm2."]}, "run_times": {"this_property": ["r²SCAN single point with band energies, 2 runs (8 atoms, 576 k-points): 8 s (bands at 105 k-points) and 11 s (bands at 234 k-points) on 4 vCPUs (AMD EPYC).", "r²SCAN single point with band energies (8 atoms, 576 k-points, bands at 320 k-points): 7 s on 16 vCPUs (Intel Xeon).", "BoltzTraP2, band interpolation and Boltzmann transport, 2 runs (8 atoms, 4 bands): 5 s (105 irreducible k-points) and 6 s (234 irreducible k-points) on 4 vCPUs (AMD EPYC).", "Together these used 3.9 vCPU-minutes."]}}